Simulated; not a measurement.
{"material": "amorphous Hf₇₅Si₂₅ oxynitride with 45% N", "family": "amorphous high-κ oxides", "design": {"base": "Hf", "second": "Si", "second_percent": 25, "third": null, "third_percent": 0, "fourth": null, "fourth_percent": 0, "nitrogen": 45}, "nominal_atomic_percent": {"Hf": 28.49, "N": 27.91, "O": 34.11, "Si": 9.5}, "method": "One cell of this glass, which learned potentials quenched from the melt and DFT then relaxed. One cell's values scatter about the glass's. Springs kept the hot anions from pairing. So fast a quench leaves more disorder than a real glass has, and the composition may really crystallise or unmix. VASP then calculated the cells in r²SCAN+rVV10 at one k-point, without spin. A cell counts as relaxed if no force is over 0.15 eV/Å. A learned potential proposes how the ions follow a strain or a field, and directions in which it slides are pinned. That can leave one cell's modulus a fifth too high. The moduli are Voigt's averages, an upper bound. Neighbours are counted within 1.32 times the cation's usual distance to its three nearest anions, and their means are over the cations. The mean bond length averages each kind of bond's median. The formation energy is from the elements' crystals and molecules, whose runs had their own cutoff and k-meshes, with no correction. The electrons' responses are plain r²SCAN's. The spectrum is of independent electrons on a finer mesh, with the empty bands raised by HSE06's shift. Tauc's line is fitted where α is 30,000 to 200,000 per cm, and no gap is given where it ends well below the cells' lowest transitions. The index is at 633 nm, from ε∞ in a finite field, with that spectrum's dispersion.", "check_against_measurements": {"summary": "Against measurements on dense films and bulk glasses of oxides and oxynitrides, this method's mean error, and its root-mean-square error in a change, were: density 1% low and 5% (45 cases); Young's modulus 18% low and 21% (29 cases); index 1% high and 3% (34 cases); dielectric constant κ 3% low and 37% (76 cases); Tauc gap 13% low and 23% (31 cases, and 1 with no value). Over amorphous materials of all sorts, they were 1% high and 2% for 50 bond lengths, and 1% high and 13% for 53 coordination numbers. No formation energy or thermal conductivity was compared.", "properties": {"density": {"bar": "met", "least_change_taken_as_resolved": "12%"}, "Young's modulus": {"bar": "missed, with an error in a change of 21% (23% among films), against a bar of 11% and 64% for predicting no change", "least_change_taken_as_resolved": "26%"}, "refractive index": {"bar": "missed, with an error in a change of 4.1% among films, against a bar of 3.5% and 19% for predicting no change", "least_change_taken_as_resolved": "7%"}, "dielectric constant κ": {"bar": "missed, with an error in a change of 37% (45% among films), against a bar of 15% and 90% for predicting no change", "least_change_taken_as_resolved": "57%"}, "Tauc gap": {"bar": "missed, with an error in a change of 23%, against a bar of 9% and 39% for predicting no change", "least_change_taken_as_resolved": "26%"}, "mean bond length": {"bar": "missed, with an error in a change of 2.7% among films, against a bar of 2% and 22% for predicting no change", "least_change_taken_as_resolved": "4%"}, "mean coordination number": {"bar": "missed, with an error in a change of 13% (15% among films), against a bar of 10% and 69% for predicting no change", "least_change_taken_as_resolved": "17%"}}}, "atoms_in_the_cell": {"Hf": 29, "N": 28, "O": 34, "Si": 9}, "density_g_per_cm3": 8.232, "youngs_modulus_gpa": 149.79, "mean_coordination": 5.474, "mean_bond_length_angstrom": 2.063, "formation_energy_ev_per_atom": -2.614, "static_dielectric_constant": 18.027, "refractive_index": 2.248, "tauc_gap_ev": 3.476, "bulk_modulus_gpa": 127.944, "shear_modulus_gpa": 57.396, "electronic_dielectric_constant": 4.806, "hse06_gap_between_levels_at_gamma_ev": 3.219, "failures": [], "structure_from_the_learned_potential": {"cubic_cell_side_angstrom": 10.89, "positions_angstrom": {"Hf": [[9.149, 3.219, 5.614], [0.913, 7.302, 2.941], [8.655, 3.514, 0.484], [5.505, 5.808, 10.154], [5.718, 5.28, 6.985], [3.556, 1.564, 3.535], [3.987, 2.563, 8.79], [2.637, 5.833, 8.449], [0.96, 3.224, 2.496], [3.586, 8.996, 9.825], [2.847, 1.181, 0.606], [8.719, 1.209, 3.011], [6.261, 1.547, 5.98], [5.993, 9.967, 1.502], [8.264, 8.872, 6.266], [0.488, 8.878, 8.026], [8.383, 8.047, 9.991], [3.173, 3.811, 5.867], [0.692, 9.036, 0.399], [6.171, 10.367, 8.51], [2.768, 7.272, 5.449], [0.027, 5.777, 0.468], [0.665, 2.609, 7.736], [4.694, 3.678, 1.294], [0.174, 5.867, 6.408], [3.482, 9.245, 3.143], [3.159, 10.789, 6.576], [9.263, 0.109, 10.575], [8.641, 5.103, 8.346]], "N": [[4.529, 4.527, 8.761], [10.815, 3.551, 0.475], [1.561, 7.234, 7.299], [0.888, 6.861, 4.84], [10.659, 1.772, 6.107], [1.49, 5.15, 9.955], [10.108, 4.095, 7.337], [9.787, 3.093, 3.287], [2.026, 2.301, 9.592], [1.735, 4.407, 7.128], [1.696, 1.207, 2.447], [3.914, 5.767, 6.131], [7.612, 4.655, 6.488], [1.46, 9.347, 2.57], [8.903, 5.306, 1.69], [10.079, 9.237, 9.675], [10.278, 0.115, 3.836], [8.114, 3.466, 9.42], [2.566, 3.33, 1.124], [10.594, 10.78, 1.125], [9.35, 5.308, 4.701], [6.624, 4.447, 0.772], [4.29, 5.653, 0.985], [0.442, 5.275, 2.577], [9.259, 6.994, 6.877], [4.196, 0.14, 2.104], [3.097, 7.175, 3.239], [6.793, 7.086, 5.572]], "O": [[9.956, 1.519, 8.993], [7.807, 9.62, 0.283], [3.5, 9.161, 5.208], [6.871, 10.463, 6.473], [9.445, 6.253, 9.891], [5.305, 10.056, 10.349], [2.337, 10.326, 10.749], [2.803, 1.992, 7.027], [1.66, 8.235, 9.633], [4.148, 7.116, 9.365], [8.467, 1.632, 0.979], [7.491, 8.802, 8.353], [4.268, 9.62, 7.986], [7.665, 1.983, 4.594], [7.596, 0.747, 9.275], [4.031, 8.39, 1.07], [7.01, 7.017, 0.357], [7.968, 2.055, 7.073], [10.363, 7.666, 1.288], [5.18, 3.339, 6.272], [7.083, 0.169, 2.592], [4.485, 0.829, 5.155], [1.65, 0.053, 5.226], [6.806, 6.157, 8.595], [1.835, 7.014, 0.994], [4.582, 2.128, 10.719], [2.333, 3.212, 4.16], [6.868, 6.508, 2.946], [1.666, 10.386, 7.842], [4.868, 2.935, 3.088], [5.667, 8.747, 3.213], [10.174, 9.859, 6.367], [5.238, 1.196, 7.86], [8.114, 8.731, 4.254]], "Si": [[1.517, 3.586, 10.622], [3.4, 6.902, 1.556], [9.74, 4.837, 3.119], [8.218, 6.076, 5.733], [0.57, 10.812, 2.607], [7.303, 5.847, 1.528], [0.017, 0.251, 5.425], [8.423, 2.026, 8.625], [6.797, 7.785, 3.97]]}}, "structure_relaxed_by_dft": {"cubic_cell_side_angstrom": 10.869, "positions_angstrom": {"Hf": [[9.117, 3.211, 5.584], [0.944, 7.223, 2.989], [8.628, 3.501, 0.507], [5.465, 5.951, 10.179], [5.742, 5.325, 7.042], [3.598, 1.639, 3.463], [4.002, 2.629, 8.698], [2.633, 5.87, 8.547], [0.932, 3.16, 2.518], [3.34, 9.106, 9.484], [2.895, 1.106, 0.577], [8.658, 1.117, 2.976], [6.255, 1.55, 5.986], [5.906, 9.848, 1.378], [8.214, 8.917, 6.241], [0.452, 8.816, 8.01], [8.3, 7.967, 9.851], [3.182, 3.863, 5.838], [0.63, 8.969, 0.455], [6.142, 10.328, 8.533], [2.878, 7.283, 5.464], [0.044, 5.749, 0.499], [0.704, 2.632, 7.729], [4.713, 3.689, 1.204], [0.237, 5.853, 6.424], [3.45, 9.269, 3.097], [3.245, 10.789, 6.543], [9.191, 0.085, 10.53], [8.677, 5.078, 8.353]], "N": [[4.528, 4.637, 8.815], [10.799, 3.487, 0.479], [1.612, 7.255, 7.257], [1.121, 6.548, 4.824], [10.619, 1.796, 6.115], [1.494, 5.089, 9.979], [10.126, 4.094, 7.314], [9.725, 3.071, 3.293], [2.053, 2.285, 9.527], [1.804, 4.43, 7.172], [1.702, 1.147, 2.448], [4.016, 5.765, 6.073], [7.619, 4.688, 6.496], [1.405, 9.294, 2.611], [8.889, 5.287, 1.702], [10.003, 9.189, 9.659], [10.248, 0.116, 3.886], [8.12, 3.461, 9.414], [2.581, 3.24, 1.137], [10.453, 10.71, 1.189], [9.361, 5.347, 4.702], [6.616, 4.514, 0.723], [4.253, 5.661, 0.975], [0.441, 5.216, 2.572], [9.311, 7.032, 6.899], [4.22, 0.176, 2.038], [3.118, 7.203, 3.248], [6.835, 7.143, 5.592]], "O": [[9.933, 1.476, 8.968], [7.611, 9.621, 0.031], [3.53, 9.213, 5.144], [6.871, 10.513, 6.438], [9.44, 6.218, 9.906], [5.036, 10.099, 10.231], [2.214, 10.269, 10.75], [2.756, 1.998, 6.972], [1.518, 8.069, 9.655], [4.1, 7.229, 9.353], [8.405, 1.628, 0.965], [7.441, 8.798, 8.232], [4.389, 9.5, 7.756], [7.636, 1.936, 4.566], [7.541, 0.786, 9.224], [4.037, 8.415, 1.107], [7.005, 7.102, 0.437], [7.941, 2.11, 7.055], [10.338, 7.591, 1.366], [5.132, 3.341, 6.473], [7.101, 0.018, 2.467], [4.476, 0.92, 5.096], [1.582, 10.808, 5.437], [6.886, 6.24, 8.679], [1.822, 7.001, 1.04], [4.599, 2.163, 10.603], [2.339, 3.212, 4.137], [6.89, 6.479, 2.989], [1.952, 10.121, 8.049], [4.921, 2.995, 3.022], [5.661, 8.721, 3.19], [10.138, 9.874, 6.452], [5.113, 1.111, 7.805], [8.123, 8.759, 4.225]], "Si": [[1.522, 3.513, 10.617], [3.409, 6.931, 1.57], [9.714, 4.816, 3.129], [8.245, 6.114, 5.754], [0.529, 10.766, 2.632], [7.308, 5.866, 1.544], [10.846, 0.257, 5.474], [8.415, 2.031, 8.602], [6.802, 7.8, 3.962]]}}, "run_times": ["melt and quench on the learned potential PET-MAD-S 1.6 (with VASP's single points, to correct its pressure), 6 runs (100 atoms): 5,000 to 8,466 s each on 4 vCPUs (AMD EPYC).", "r²SCAN+rVV10 relaxation in VASP, 6 runs (100 atoms): 423 to 868 s each on 16 vCPUs (AMD EPYC, Intel Xeon).", "r²SCAN response to a field in VASP, 4 runs (100 atoms): 1,848 to 2,936 s each on 16 vCPUs (AMD EPYC, Intel Xeon).", "r²SCAN+rVV10 force constants in VASP, 4 runs (100 atoms): 443 to 1,547 s each on 16 vCPUs (AMD EPYC, Intel Xeon).", "r²SCAN+rVV10 elastic constants in VASP, 6 runs (100 atoms): 884 to 1,363 s each on 16 vCPUs (AMD EPYC, Intel Xeon).", "HSE06 levels in VASP, 4 runs (100 atoms): 170 to 326 s each on 16 vCPUs (AMD EPYC).", "r²SCAN optical spectrum in VASP, 4 runs (100 atoms): 484 to 953 s each on 16 vCPUs (AMD EPYC).", "r²SCAN response to a field in VASP (again, by damped steps, as the Born charges had missed their sum rule) (100 atoms): 4,369 s on 16 vCPUs (AMD EPYC)."]}